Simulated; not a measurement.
{"formula": "C4H8N4O2", "space_group": "P-1", "property": "spin–orbit splittings at the band edges", "method": {"name": "r²SCAN with spin–orbit coupling", "program": "dft", "known_error": "In our tests on 11 semiconductors with no atom heavier than tellurium, r²SCAN's split-off energies were typically 5% under the measured ones (in Carrier and Wei, arXiv:cond-mat/0403409), while its gaps are usually too narrow, and its spin splittings have had only one test against measurement (Sakano et al., arXiv:1205.3005)."}, "notes": ["The bands, and so the gap, were made self-consistent with spin–orbit coupling, with no atom moved.", "The crystal has an inversion, which with time reversal keeps every level twofold, so no band's spins are split.", "Coordinates of k are in the reciprocal axes of the conventional cell.", "The remaining notes are on the crystal's structure and ground state.", "In a crystal of molecules, the gap in r²SCAN+rVV10 was typically 35 to 45% narrower than by G₀W₀ in our tests."], "values": {"r²SCAN_gap_without_the_coupling_eV": 4.08, "r²SCAN_gap_with_the_coupling_eV": 4.08, "valence_top_at": "zone-boundary point k = (0.5, 0.5, 0.5)", "conduction_bottom_at": "zone-boundary point k = (0.5, 0.5, 0.5)", "valence_spin_splitting_meV": 0, "valence_spin_splitting_coefficient_α_eV_Å": 0, "conduction_spin_splitting_meV": 0, "conduction_spin_splitting_coefficient_α_eV_Å": 0}, "structure": {"cell": {"a": 3.851, "b": 8.559, "c": 9.493, "alpha": 83.97, "beta": 87.32, "gamma": 80.16}, "sites": [["C", "2i", 0.0796, 0.4409, 0.2164], ["C", "2i", 0.0919, 0.2381, 0.4116], ["C", "2i", 0.1331, 0.8042, 0.7978], ["C", "2i", 0.1598, 0.3893, 0.356], ["H", "2i", 0.1198, 0.6229, 0.963], ["H", "2i", 0.1258, 0.0678, 0.5817], ["H", "2i", 0.2769, 0.4639, 0.4187], ["H", "2i", 0.2414, 0.2825, 0.8418], ["H", "2i", 0.3017, 0.2359, 0.6066], ["H", "2i", 0.3472, 0.9975, 0.8351], ["H", "2i", 0.3579, 0.8523, 0.9781], ["H", "2i", 0.3666, 0.7144, 0.1873], ["O", "2i", 0.1288, 0.5731, 0.149], ["O", "2i", 0.4651, 0.2105, 0.8281], ["N", "2i", 0.0523, 0.8576, 0.6657], ["N", "2i", 0.0699, 0.6599, 0.8579], ["N", "2i", 0.1616, 0.1812, 0.5457], ["N", "2i", 0.2776, 0.8934, 0.8784]], "relaxed_in": "r²SCAN+rVV10", "starting_structure": "a measured one from the Crystallography Open Database"}, "ground_state": {"method": "r²SCAN+rVV10", "program": "dft", "energy_above_hull_meV_per_atom": 66, "magnetic_order": "none"}, "notes_on_the_results": {"notes": ["Without the coupling, neither edge is a threefold level that lies clear of the other bands, so no split-off energy is given."]}, "run_times": {"this_property": ["r²SCAN single point, 2 runs (36 atoms): 6 s (40 k-points) and 12 s (144 k-points) on 16 vCPUs (AMD EPYC).", "r²SCAN single point with band energies, 3 runs (36 atoms, 40 k-points): from 7 s (bands at 24 k-points) to 12 s (bands at 117 k-points) on 16 vCPUs (AMD EPYC), summing to 28 s.", "r²SCAN+SOC single point with band energies (36 atoms, 40 k-points, with a search for the band edges over many further k-points): 22 s on 16 vCPUs (AMD EPYC).", "Together these used 18 vCPU-minutes."]}}